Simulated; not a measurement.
{"formula": "Gd3Ga2", "space_group": "I4/mcm", "property": "Bader charges", "method": {"name": "r²SCAN, with Bader's analysis of the density", "program": "our DFT code", "known_error": "In our tests on over 100 crystals, our DFT code's and VASP's mean charges of an element differed by 0.01 e in the median, and by about 0.3 e at most, in perchlorates, where our DFT code's match a calculation with all the electrons."}, "notes": ["Sites are numbered by element in the order of the structure's list, and are given only where an element's atoms differ by 0.05 e or more.", "A Bader charge is not an oxidation state: in a salt it's usually smaller, and in an alloy it also counts how the atoms share the space.", "Our own script averages the atoms' charges, and gives any maximum of the density on a bond between two like atoms of a non-metal or metalloid to those atoms.", "Electrons between the atoms, as in an electride, count as an atom's unless the density has a maximum there.", "The remaining notes are on the crystal's structure and ground state.", "A real form can lie above another if it is made at high pressure or temperature. DFT can also misrank two forms, as r²SCAN puts rutile above anatase, and hcp Co above bcc.", "r²SCAN can choose the wrong magnetic order in a metal."], "values": {"mean_charges_e": {"Gd": 1.23, "Ga": -1.85}, "charges_of_unlike_sites_e": {"Gd1": 1.11, "Gd2": 1.16, "Gd3": 1.28, "Ga1": -1.78, "Ga2": -2.0, "Ga3": -2.11, "Ga4": -1.7}, "mean_basin_volumes_Å3": {"Gd": 21.5, "Ga": 32.5}}, "structure": {"cell": {"a": 11.737, "c": 15.039}, "sites": [["Gd", "8g", 0, 0.5, 0.1494], ["Gd", "8h", 0.1652, 0.6652, 0], ["Gd", "32m", 0.0686, 0.202, 0.1346], ["Ga", "4a", 0, 0, 0.25], ["Ga", "4c", 0, 0, 0], ["Ga", "8h", 0.3852, 0.8852, 0], ["Ga", "16l", 0.1784, 0.6784, 0.2021]], "relaxed_in": "r²SCAN", "starting_structure": "a calculated one from the Open Quantum Materials Database"}, "ground_state": {"method": "r²SCAN", "program": "our DFT code", "energy_above_hull_meV_per_atom": 14, "magnetic_order": "antiferromagnetic"}, "notes_on_the_results": {"notes": ["The remaining notes are on the crystal's structure and ground state.", "The crystal lies 14 meV per atom above another structure of this formula, one built by analogy with a form of Ce₃Ga₂, in space group P4_2/mnm."]}, "run_times": {"this_property": ["Our DFT code, r²SCAN single point with Bader charges (80 atoms, 54 k-points, spin-polarised): 8.4 min on 32 vCPUs (Intel Xeon)."]}}